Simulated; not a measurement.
{"formula": "CaCu2AgAs2", "space_group": "P-3m1", "property": "Bader charges", "method": {"name": "r²SCAN, with Bader's analysis of the density", "program": "our DFT code", "known_error": "In our tests on over 100 crystals, our DFT code's and VASP's mean charges of an element differed by 0.01 e in the median, and by about 0.3 e at most, in perchlorates, where our DFT code's match a calculation with all the electrons."}, "notes": ["A Bader charge is not an oxidation state: in a salt it's usually smaller, and in an alloy it also counts how the atoms share the space.", "Our own script averages the atoms' charges, and gives any maximum of the density on a bond between two like atoms of a non-metal or metalloid to those atoms.", "Electrons between the atoms, as in an electride, count as an atom's unless the density has a maximum there."], "values": {"mean_charges_e": {"Ca": 1.43, "Cu": 0.11, "Ag": 0.16, "As": -0.91}, "mean_basin_volumes_Å3": {"Ca": 13.8, "Cu": 14.2, "Ag": 17.3, "As": 24.9}}, "structure": {"cell": {"a": 4.08, "c": 7.569}, "sites": [["Ca", "1a", 0, 0, 0], ["Cu", "2d", "1/3", "2/3", 0.3103], ["Ag", "1b", 0, 0, 0.5], ["As", "2d", "1/3", "2/3", 0.7474]], "relaxed_in": "r²SCAN", "starting_structure": "a calculated one from the Alexandria database"}, "ground_state": {"method": "r²SCAN", "program": "our DFT code", "energy_above_hull_meV_per_atom": 70, "magnetic_order": "none"}, "run_times": {"this_property": ["Our DFT code, r²SCAN single point with Bader charges (6 atoms, 972 k-points): 21 s on 4 vCPUs (AMD EPYC)."]}}